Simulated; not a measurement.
{"formula": "Ba8SrPt4", "space_group": "C2/m", "property": "relaxed structure and formation energy", "method": {"name": "r²SCAN", "program": "our DFT code", "known_error": "On alloys and other crystals with few anions or none in our tests, it missed measured formation enthalpies by 0.05 eV per atom and volumes by 1.5% on average. Its competing phases and elements may have used any of our builds. Put on one zero, their energies agreed within 0.13 meV per atom in nine of ten, but about one magnetic run in fifty ended in another state."}, "notes": ["A learned potential took the relaxation's first steps, and DFT finished it. No distortion of lower symmetry was looked for, except any that an order of spins or orbitals brings, so the crystal may be unstable against one.", "The values with spin–orbit coupling rest on a further run, with no atom moved. All the others leave it out. In our tests on six compounds, our DFT code and VASP differed by 0.01 eV per atom on average in the coupling's effect on the formation energy.", "The hull is built from a list of measured and predicted phases of these elements, in the same method. Most of those were relaxed by a learned potential and then loosely by DFT, which in a few left the potential's cell as it was.", "In our tests the cohesive energies of 22 transition metals missed by 0.4 eV per atom on average, and a compound carries its elements' errors in proportion.", "The states at the Fermi level are averaged over about 0.1 eV.", "A label such as Ba1 counts that element's sites, in the structure's order.", "The formation energy is relative to bcc Ba, fcc Sr (ferromagnetic in r²SCAN, unlike the real metal; the moments lower that metal by about 8 meV per Sr atom) and fcc Pt.", "Our list of phases has no other structure of this formula, so none was compared."], "structure": {"cell": {"a": 22.536, "b": 4.604, "c": 15.458, "beta": 131.91}, "sites": [["Ba", "4i", 0.04, 0, 0.7334], ["Ba", "4i", 0.2913, 0, 0.9336], ["Ba", "4i", 0.336, 0, 0.6518], ["Ba", "4i", 0.3585, 0, 0.3994], ["Sr", "2a", 0, 0, 0], ["Pt", "4i", 0.148, 0, 0.4696], ["Pt", "4i", 0.3356, 0, 0.1746]], "relaxed_in": "r²SCAN", "before_relaxation": {"source": "a calculated one from the Alexandria database", "space_group": "C2/m", "cell": {"a": 22.507, "b": 4.636, "c": 15.385, "beta": 131.1}, "sites": [["Ba", "4i", 0.04, 0, 0.7396], ["Ba", "4i", 0.2906, 0, 0.9295], ["Ba", "4i", 0.334, 0, 0.6539], ["Ba", "4i", 0.3642, 0, 0.4051], ["Sr", "2a", 0, 0, 0], ["Pt", "4i", 0.1466, 0, 0.4662], ["Pt", "4i", 0.3362, 0, 0.1736]]}}, "values": {"formation_energy_eV_per_atom": -0.652, "energy_above_hull_meV_per_atom": 27, "cohesive_energy_eV_per_atom": 3.79, "band_gap_eV": 0.0, "states_at_fermi_level_per_eV_per_atom": 0.52, "unenhanced_sommerfeld_coefficient_mJ_per_K2_per_mol_of_atoms": 1.23, "density_g_per_cm3": 5.47, "volume_Å3_per_atom": 45.91, "magnetic_order": "none", "formation_energy_with_spin_orbit_eV_per_atom": -0.606, "band_gap_with_spin_orbit_eV": 0.0, "states_at_fermi_level_with_spin_orbit_per_eV_per_atom": 0.53, "dimensions_of_bonding": 3, "is_polar": false, "nearest_neighbours_Å": {"Ba–Pt": 3.13, "Sr–Sr": 4.6}, "neighbours": {"Ba1": "3 Pt (2 at 3.14 and 1 at 3.17 Å), 11 Ba at 4.27 to 4.60 Å and 1 Sr at 4.77 Å", "Ba2 and Ba3": "3 Pt at 3.14 to 3.15 Å, 9 Ba at 4.25 to 4.60 Å and 2 Sr at 4.62 to 4.69 Å", "Ba4": "3 Pt (2 at 3.13 and 1 at 3.15 Å)", "Sr": "2 Sr at 4.60 Å and 10 Ba (4 at 4.62, 4 at 4.69 and 2 at 4.77 Å) [cuboctahedron]", "Pt1 and Pt2": "6 Ba at 3.13 to 3.17 Å [octahedron, angles 85 to 95°]"}, "lowest_mixture_of_other_formulas": [{"formula": "Ba2Pt", "space_group": "R-3m", "share_of_atoms": 0.626, "formation_energy_eV_per_atom": -0.723, "structure_is_from": "Alexandria"}, {"formula": "Ba3Pt", "space_group": "R-3", "share_of_atoms": 0.264, "formation_energy_eV_per_atom": -0.579, "structure_is_from": "our own calculations"}, {"formula": "Sr7Pt3", "space_group": "Pnma", "share_of_atoms": 0.11, "formation_energy_eV_per_atom": -0.664, "structure_is_from": "the Materials Project"}], "energy_above_that_mixture_meV_per_atom": 27}, "notes_on_the_results": {"notes": ["The relaxed crystal is itself among the listed phases, one from Alexandria.", "No lower state came from starting with parallel spins."]}, "run_times": {"relaxation_and_ground_state": ["The learned potential PET-MAD, first guess at the structure, which DFT may not use (13 atoms): 12 s on 4 vCPUs (AMD EPYC).", "Our DFT code, r²SCAN single point (13 atoms, 20 k-points, spin-polarised): 89 s on 4 vCPUs (AMD EPYC).", "Our DFT code, r²SCAN single point, 3 runs (13 atoms, 81 k-points, light settings): from 9 s to 28 s (spin-polarised) on 16 vCPUs (AMD EPYC), summing to 65 s.", "Our DFT code, r²SCAN relaxation, 2 runs (13 atoms): 23 s (81 k-points, 5 steps) and 26 s (180 k-points, 2 steps) on 16 vCPUs (AMD EPYC).", "Our DFT code, r²SCAN single point with band energies (13 atoms, 81 k-points, bands at 138 k-points): 26 s on 16 vCPUs (AMD EPYC).", "Our DFT code, r²SCAN single point with density of states (13 atoms, 48 k-points, 384-point k-mesh for the density of states): 25 s on 16 vCPUs (AMD EPYC).", "Our DFT code, r²SCAN+SOC single point with density of states (13 atoms, 48 k-points, 384-point k-mesh for the density of states): 98 s on 16 vCPUs (AMD EPYC).", "Together these used 77 vCPU-minutes."]}}